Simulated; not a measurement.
{"formula": "W2C", "space_group": "Pbcn", "property": "dilute substitutional solute", "of": {"solute": "Ti", "on_the_site_of": "W"}, "method": {"name": "r²SCAN supercell, relaxed in a fixed cell and corrected for its strain", "program": "dft", "known_error": "In pure non-magnetic metals, plain r²SCAN missed 22 measured heats of solution by 0.13 eV on average and up to 0.5, 32 changes of volume by 0.6 Å³ and up to 3.8, with transition metals' the worst, and 18 bindings with a vacancy by 0.07 eV and up to 0.2, and all three heats at saturation were 0.3 to 0.7 eV too high; no compound was checked."}, "notes": ["One atom of Ti took the place of one of W in a supercell of 48 atoms that repeats every 9.3 Å, and the atoms were relaxed in the fixed cell.", "No site between the atoms was calculated. Each relaxation kept its starting symmetry, so a lower form with less would have been missed. Zero-point motion and the entropy of vibrations are left out.", "The values leave out spin–orbit coupling."], "structure": {"cell": {"a": 4.716, "b": 6.079, "c": 5.207}, "sites": [["W", "8d", 0.244, 0.1232, 0.0811], ["C", "4c", 0, 0.3788, 0.25]], "relaxed_in": "r²SCAN", "starting_structure": "a calculated one from the Materials Project"}, "values": {"replaces": "W", "heat_of_solution_from_its_element_eV": -1.99, "chemical_potential_of_the_replaced_atom_for_that_heat_from_its_element_eV": 0.0, "heat_of_solution_at_saturation_eV": -0.25, "change_of_volume_Å3_per_solute_atom": -0.2}, "ground_state": {"method": "r²SCAN", "program": "dft", "energy_above_hull_meV_per_atom": 110, "magnetic_order": "none"}, "notes_on_the_results": {"notes": ["Its heat of solution on W is −1.99 eV, counted from ω-Ti (space group P6/mmm, lower in r²SCAN than its usual form), so dissolving it gives off heat. That is for the growth of the host that favours the solute most, with a chemical potential, counted from the element at 0 K, of 0.00 eV for W, in equilibrium with solid WC from the Materials Project. At saturation the heat on W is −0.25 eV, with chemical potentials, counted from the elements at 0 K, of −1.74 eV for Ti and 0.00 eV for W, in equilibrium with elemental W and solid TiW₂C₃ from our own calculations. That heat depends on how stable solid TiW₂C₃ really is, for which only a predicted structure was used. With little or no cost even then, it may dissolve far beyond the dilute limit, or form a compound that isn't listed. The other elements' sites weren't calculated, and may be cheaper. The host lies 110 meV per atom above its competing phases, which set the chemical potentials. Its own atoms' are on average that much higher, and one element's may be several times that, which would shift the heats.", "Relaxing moves the nearest atoms: 3 C by 0.01 Å inwards on average. By the cell's stress and the host's bulk modulus, each atom of Ti would hardly change the crystal's volume, by −0.2 Å³. The Ti has next to no moment."]}, "run_times": {"this_property": ["Choice of a supercell: 2 s on 16 vCPUs (AMD EPYC).", "r²SCAN single point, 5 runs: from 10 s (12 atoms, 1,024 k-points) to 3.3 min (48 atoms, 256 k-points) on 16 vCPUs (AMD EPYC), summing to 5.2 min.", "r²SCAN relaxation in a fixed cell, 2 runs (48 atoms, 3×3×3 k-mesh): 45 s (4 steps) and 53 s (5 steps) on 16 vCPUs (AMD EPYC).", "Together these used 1.8 vCPU-hours.", "Its runs, timed or not, include those on the perfect crystal, but not any shared ones behind its elements' energies and its competing phases."]}}